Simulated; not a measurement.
{"formula": "ScSb3Te6", "space_group": "R-3m", "property": "point defect", "of": {"defect": "interstitial H"}, "method": {"name": "r²SCAN+rVV10 supercell at one k-point, searched from several starting structures in PBEsol, corrected for its size, and set against HSE06's band edges, with the energies of the states that are stable or nearly so from a larger supercell of 120 atoms", "program": "VASP 6.6.1, with our DFT code for the band edges and the permittivity, and pydefect 0.10.1 for the correction", "known_error": "Hydrogen's levels were 0.07 eV from measured ones on average in eight semiconductors; formation energies were 0.5 eV off for Schottky and Frenkel pairs, nearly all in halides, and a like calculation of neutral oxygen vacancies was 0.8 eV off; those tests had no larger supercell."}, "notes": ["Charges from +1 to −1 were calculated, in a supercell of 60 atoms whose images lie 11.5 Å apart. There, at one mean-value k-point, away from Γ, VASP relaxed 25 defect structures with PBEsol, and then, with r²SCAN+rVV10, the best at each charge that the defect held. A relaxation stops, often at its first step in the second functional, once it is predicted to gain under 4 meV more in the first or 8 meV in the second, and that gain is counted. One that runs out of steps may have up to 50 meV left. The size correction (after Kumagai and Oba) uses a static permittivity of 17 to 76 by axis.", "H₂ is taken as no richer than at 1000 K and 1 bar, and all else is at 0 K.", "Only its likeliest places were calculated, so a lower one may have been missed. Only the nearest neighbours are listed, so longer bonds may be left out.", "The remaining notes are on the crystal's structure and ground state.", "Without spin–orbit coupling, a narrow gap in r²SCAN+rVV10 of a compound of Sb, Te, Hg or Tl can be too wide as well as too narrow."], "structure": {"cell": {"a": 8.486, "c": 31.159}, "sites": [["Sc", "6c", 0, 0, 0.3897], ["Sb", "18h", 0.166, 0.834, 0.9348], ["Te", "3a", 0, 0, 0], ["Te", "6c", 0, 0, 0.2133], ["Te", "9e", 0.5, 0, 0], ["Te", "18h", 0.1575, 0.8425, 0.5524]], "relaxed_in": "r²SCAN+rVV10", "starting_structure": "an ordered model of a disordered alloy, made by putting other elements into a structure from the Materials Project or the Crystallography Open Database and relaxing it with the learned potential PET-OMat"}, "values": {"host_band_gap_eV": 0.98, "stable_charges": [1, -1], "transition_levels": [{"charges": "+1/-1", "above_valence_band_eV": 0.65, "below_conduction_band_eV": 0.33}], "formation_energy_with_fermi_level_at_valence_band_top_eV": {"+1": 1.05, "-1": 2.36}, "formation_energy_with_fermi_level_in_mid_gap_eV": 1.54, "growth_for_these_energies": {"favours_the_defect": "most", "chemical_potentials_from_elements_at_0_K_eV": {"H": -0.71}, "in_equilibrium_with": ["H₂ gas at 1000 K and 1 bar"]}}, "ground_state": {"method": "r²SCAN+rVV10", "program": "our DFT code", "energy_above_hull_meV_per_atom": 8, "magnetic_order": "none"}, "notes_on_the_results": {"notes": ["Aligned by the mean electrostatic potential, HSE06's valence-band top lies 0.12 eV below r²SCAN+rVV10's, and its conduction-band bottom 0.17 eV above r²SCAN+rVV10's, whose gap is 0.69 eV with the supercell's settings. These values leave out spin–orbit coupling, which narrows the ground state's gap by 0.08 eV. Unless it is said below, a deep level stays put while those edges move, so its depth changes by that edge's shift.", "With r²SCAN+rVV10, VASP also relaxed the states that are stable or nearly so in a larger supercell, of 120 atoms whose images lie 16.6 Å apart, and corrected them likewise. That changed their energies by −0.01 eV at +1, −0.20 eV at 0 and +0.09 eV at −1. The results include those changes, while the structures and any other state's energy are the first cell's. Counting from the valence-band top, the first cell alone gave (+1/−1) at 0.60 eV.", "The level (+1/−1) takes more than one electron at once (negative U), and there the charge 0 lies 0.33 eV higher by a hydrogen-like estimate.", "At a charge of +1, it has 1 Te at 1.75 Å. At a charge of −1, it has 1 Sc at 1.93 Å and 1 Sb at 1.99 Å."]}, "run_times": {"this_property": ["Our DFT code, r²SCAN single point (20 atoms, 16 k-points): 10 s on 4 vCPUs (AMD EPYC).", "Our DFT code, r²SCAN single point (20 atoms, 108 k-points): 12 s on 16 vCPUs (AMD EPYC).", "Our DFT code, r²SCAN single point with band energies, 2 runs (20 atoms, 49 k-points): 12 s (bands at 19 k-points) and 15 s (bands at 39 k-points) on 16 vCPUs (AMD EPYC).", "Our DFT code, r²SCAN single point with band energies (20 atoms, 36 k-points, bands at 4 k-points): 14 s on 4 vCPUs (AMD EPYC).", "Our DFT code, HSE06 single point with band energies (20 atoms, 25 k-points, bands at 4 k-points): 2.4 min on 32 vCPUs (AMD EPYC).", "Our DFT code, r²SCAN DFPT Γ-point phonons, permittivity and Born charges with their ground state (20 atoms, 49 k-points, 196-point k-mesh for the density and further k-points of its own for the field's response): 9.3 min on 16 vCPUs (AMD EPYC).", "pydefect, finite-size charge corrections, 26 runs: 2 to 3 s each on 4 vCPUs, summing to 58 s.", "Its runs, timed or not, include those on the perfect crystal, and any on an element, but not those behind its hull of competing phases."]}}